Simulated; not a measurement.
{"formula": "Nb2O5", "space_group": "C2/c", "property": "shifts of the vibrations at Γ with pressure", "method": {"name": "harmonic modes at Γ, from force constants by perturbation theory in r²SCAN, in cells with 2% less and more volume, with the shape and atoms relaxed", "program": "The DFT code, with our own scripts for the modes and their slopes", "known_error": "In our tests on 14 insulators without moments, half of 62 measured slopes, all under 10 cm⁻¹ per GPa, were met within 0.4, and nine in ten within 1.1."}, "notes": ["A Grüneisen parameter is −d ln ν/d ln V, and a slope is that times the frequency over the bulk modulus, both at zero pressure and 0 K.", "In our tests, two codes' Grüneisen parameters differed by up to 0.15 for lines above 170 cm⁻¹, and mostly by up to 0.4 for those from 90 to 150, and none under 90 was compared. For a line near 90 cm⁻¹ that pressure softens fast, they were −5.9 and −4.4.", "Polar modes are taken at their transverse frequencies.", "The cell's angles change too, so the axes' changes needn't add up to the volume's.", "The remaining notes are on the crystal's structure and ground state.", "In a wide-gap oxide of Ti, V, Nb, Ta, Mo or W, the gap in r²SCAN is typically 0 to 15% below the measured edge of absorption, by our tests."], "structure": {"cell": {"a": 12.795, "b": 4.893, "c": 5.578, "beta": 104.56}, "sites": [["Nb", "8f", 0.1403, 0.2423, 0.251], ["O", "4e", 0, 0.1057, 0.25], ["O", "8f", 0.1099, 0.4453, 0.9733], ["O", "8f", 0.2055, 0.07, 0.628]], "relaxed_in": "r²SCAN", "starting_structure": "a measured one from the Crystallography Open Database"}, "values": {"highest_mode_slope_cm-1_per_GPa": 2.3, "highest_mode_gruneisen_parameter": 0.27, "least_gruneisen_parameter_of_modes_from_50_cm-1": -0.84, "modes": [{"frequency_cm-1": 103, "symmetry": "Bg", "allowed_in": "Raman", "gruneisen_parameter": 2.2, "slope_cm-1_per_GPa": 2.0, "kinetic_energy_and_motion": "Nb 93%"}, {"frequency_cm-1": 201, "symmetry": "Au", "allowed_in": "infrared", "gruneisen_parameter": -0.84, "slope_cm-1_per_GPa": -1.5, "kinetic_energy_and_motion": "Nb 66%, O 34%"}, {"frequency_cm-1": 259, "symmetry": "Ag", "allowed_in": "Raman", "gruneisen_parameter": 1.21, "slope_cm-1_per_GPa": 2.8, "kinetic_energy_and_motion": "O 61%, Nb 39%"}, {"frequency_cm-1": 319, "symmetry": "Ag", "allowed_in": "Raman", "gruneisen_parameter": 0.22, "slope_cm-1_per_GPa": 0.6, "kinetic_energy_and_motion": "O 90%"}, {"frequency_cm-1": 359, "symmetry": "Ag", "allowed_in": "Raman", "gruneisen_parameter": 1.13, "slope_cm-1_per_GPa": 3.6, "kinetic_energy_and_motion": "O 78%, Nb 22%"}, {"frequency_cm-1": 418, "symmetry": "Ag", "allowed_in": "Raman", "gruneisen_parameter": 0.88, "slope_cm-1_per_GPa": 3.3, "kinetic_energy_and_motion": "O 98%"}, {"frequency_cm-1": 474, "symmetry": "Ag", "allowed_in": "Raman", "gruneisen_parameter": 0.97, "slope_cm-1_per_GPa": 4.2, "kinetic_energy_and_motion": "O 77%, Nb 23%"}, {"frequency_cm-1": 591, "symmetry": "Ag", "allowed_in": "Raman", "gruneisen_parameter": 0.93, "slope_cm-1_per_GPa": 5.0, "kinetic_energy_and_motion": "O 87%; stretches Nb–O"}, {"frequency_cm-1": 743, "symmetry": "Ag", "allowed_in": "Raman", "gruneisen_parameter": 0.22, "slope_cm-1_per_GPa": 1.5, "kinetic_energy_and_motion": "O 86%; stretches Nb–O"}, {"frequency_cm-1": 936, "symmetry": "Bg", "allowed_in": "Raman", "gruneisen_parameter": 0.27, "slope_cm-1_per_GPa": 2.3, "kinetic_energy_and_motion": "O 97%; stretches Nb–O"}], "other_modes_as_cm-1_and_gruneisen_parameter": [[115, 0.6], [141, -0.2], [173, -0.21], [194, 0.95], [200, 0.67], [220, 0.12], [240, 1.11], [242, -0.02], [249, 0.51], [253, -0.7], [281, -0.69], [284, 0.75], [296, 0.3], [316, 0.89], [324, 0.42], [369, 0.95], [389, 0.43], [424, 0.57], [427, 0.23], [438, 1.3], [440, 1.18], [462, 1.35], [467, 0.94], [490, 1.04]], "bulk_modulus_GPa": 111, "percent_change_of_axes_for_1_percent_of_volume": {"a": 0.18, "b": 0.31, "c": 0.35}}, "ground_state": {"method": "r²SCAN", "program": "dft", "energy_above_hull_meV_per_atom": 0, "magnetic_order": "none"}, "notes_on_the_results": {"notes": ["5 more frequencies, from 543 to 899 cm⁻¹, aren't listed.", "A separate calculation of its harmonic spectrum, by frozen waves, found no imaginary mode at its own wavevectors."]}, "run_times": {"this_property": ["r²SCAN relaxation in a fixed cell, 9 runs (14 atoms, 240 k-points): from 7 s (1 step) to 48 s (7 steps) on 16 vCPUs, summing to 4.1 min.", "r²SCAN DFPT Γ-point phonons with their ground state, 3 runs (14 atoms, 60 k-points): 78 s to 2.7 min each on 16 vCPUs, summing to 5.4 min.", "Together these used 2.5 vCPU-hours."]}}